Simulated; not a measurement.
{"formula": "ZnCoF6", "space_group": "R-3", "property": "shifts of the vibrations at Γ with pressure", "method": {"name": "harmonic modes at Γ, from force constants by displacements in r²SCAN+U, in cells with 2% less and more volume, with the shape and atoms relaxed, in the same magnetic order", "program": "The DFT code, with our own scripts for the modes and their slopes", "known_error": "We haven't tested a magnet's slopes against measurement, but in 14 insulators without moments, half of 62 measured slopes, all under 10 cm⁻¹ per GPa, were met within 0.4."}, "notes": ["A Grüneisen parameter is −d ln ν/d ln V, and a slope is that times the frequency over the bulk modulus, both at zero pressure and 0 K.", "In our tests, two codes' Grüneisen parameters differed by up to 0.15 for lines above 170 cm⁻¹, and mostly by up to 0.4 for those from 90 to 150, and none under 90 was compared. For a line near 90 cm⁻¹ that pressure softens fast, they were −5.9 and −4.4.", "Polar modes are taken at their transverse frequencies.", "The remaining notes are on the crystal's structure and ground state.", "In our tests on five chlorides and bromides, the gap in r²SCAN with a U was up to 1.5 eV too narrow. We have tested no fluoride, whose gap may be several eV too narrow.", "r²SCAN+U can choose the wrong magnetic order, or give one to a crystal that really has none."], "structure": {"cell": {"a": 4.887, "c": 13.047}, "sites": [["Zn", "3a", 0, 0, 0], ["Co", "3b", 0, 0, 0.5], ["F", "18f", 0.0201, 0.3097, 0.5787]], "relaxed_in": "r²SCAN+U (U = 2.3 eV on Co)", "starting_structure": "a calculated one from the Materials Project"}, "values": {"highest_mode_slope_cm-1_per_GPa": 4.7, "highest_mode_gruneisen_parameter": 0.3, "least_gruneisen_parameter_of_modes_from_50_cm-1": -0.09, "modes": [{"frequency_cm-1": 145, "symmetry": "Eg", "allowed_in": "Raman", "gruneisen_parameter": 2.9, "slope_cm-1_per_GPa": 10.5, "kinetic_energy_and_motion": "F 100%; turns CoF₆ groups"}, {"frequency_cm-1": 179, "symmetry": "Eu", "allowed_in": "infrared", "gruneisen_parameter": -0.09, "slope_cm-1_per_GPa": -0.4, "kinetic_energy_and_motion": "F 53%, Zn 44%"}, {"frequency_cm-1": 180, "symmetry": "Au", "allowed_in": "infrared", "gruneisen_parameter": 0.37, "slope_cm-1_per_GPa": 1.6, "kinetic_energy_and_motion": "Zn 58%, F 39%"}, {"frequency_cm-1": 215, "symmetry": "Ag", "allowed_in": "Raman", "gruneisen_parameter": 2.27, "slope_cm-1_per_GPa": 12.2, "kinetic_energy_and_motion": "F 100%; turns CoF₆ groups"}, {"frequency_cm-1": 236, "symmetry": "Eu", "allowed_in": "infrared", "gruneisen_parameter": 0.52, "slope_cm-1_per_GPa": 3.1, "kinetic_energy_and_motion": "F 69%, Zn 22%; bends CoF₆ groups"}, {"frequency_cm-1": 304, "symmetry": "Au", "allowed_in": "infrared", "gruneisen_parameter": 0.71, "slope_cm-1_per_GPa": 5.4, "kinetic_energy_and_motion": "F 85%; bends CoF₆ groups"}, {"frequency_cm-1": 308, "symmetry": "Ag", "allowed_in": "Raman", "gruneisen_parameter": 0.91, "slope_cm-1_per_GPa": 7.0, "kinetic_energy_and_motion": "F 100%; bends CoF₆ groups"}, {"frequency_cm-1": 321, "symmetry": "Eg", "allowed_in": "Raman", "gruneisen_parameter": 0.65, "slope_cm-1_per_GPa": 5.2, "kinetic_energy_and_motion": "F 100%; bends CoF₆ groups"}, {"frequency_cm-1": 359, "symmetry": "Au", "allowed_in": "infrared", "gruneisen_parameter": 0.66, "slope_cm-1_per_GPa": 5.9, "kinetic_energy_and_motion": "F 66%, Co 20%; bends CoF₆ groups"}, {"frequency_cm-1": 395, "symmetry": "Eu", "allowed_in": "infrared", "gruneisen_parameter": 0.51, "slope_cm-1_per_GPa": 5.1, "kinetic_energy_and_motion": "F 71%, Co 23%; bends CoF₆ groups"}, {"frequency_cm-1": 459, "symmetry": "Eg", "allowed_in": "Raman", "gruneisen_parameter": 0.52, "slope_cm-1_per_GPa": 6.0, "kinetic_energy_and_motion": "F 100%; stretches Co–F antisymmetrically"}, {"frequency_cm-1": 598, "symmetry": "Au", "allowed_in": "infrared", "gruneisen_parameter": 0.42, "slope_cm-1_per_GPa": 6.3, "kinetic_energy_and_motion": "F 62%, Co 38%; stretches Co–F antisymmetrically"}, {"frequency_cm-1": 602, "symmetry": "Ag", "allowed_in": "Raman", "gruneisen_parameter": 0.26, "slope_cm-1_per_GPa": 3.9, "kinetic_energy_and_motion": "F 100%; stretches Co–F symmetrically"}, {"frequency_cm-1": 615, "symmetry": "Eu", "allowed_in": "infrared", "gruneisen_parameter": 0.3, "slope_cm-1_per_GPa": 4.7, "kinetic_energy_and_motion": "F 60%, Co 40%; stretches Co–F antisymmetrically"}], "bulk_modulus_GPa": 40, "percent_change_of_axes_for_1_percent_of_volume": {"a": 0.5, "c": -0.01}}, "ground_state": {"method": "r²SCAN+U", "program": "dft", "energy_above_hull_meV_per_atom": 0, "magnetic_order": "antiferromagnetic"}, "notes_on_the_results": {"notes": ["A separate calculation of its harmonic spectrum, by frozen waves, found no imaginary mode at its own wavevectors."]}, "run_times": {"this_property": ["r²SCAN+U relaxation in a fixed cell, 5 runs (16 atoms, 256 k-points, spin-polarised): from 10 s (1 step) to 22 s (4 steps) on 16 vCPUs (AMD EPYC), summing to 89 s.", "r²SCAN+U finite-difference Γ-point phonons with their ground state, 3 runs (16 atoms, 98 k-points, spin-polarised): 1.9 to 2.8 min each on 16 vCPUs (Intel Xeon), summing to 7.4 min.", "Together these used 2.4 vCPU-hours."]}}